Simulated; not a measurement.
{"material": "amorphous SiO₂/largely crystalline HfO₂ with an oxide layer of 75% Sc and 25% Ba", "family": "dipole layers between amorphous silica and largely crystalline hafnia", "design": {"dopant": "Ba", "codopant": "Sc", "share": 75}, "added_cations_1e14_per_cm2": {"Ba": 1.81, "Sc": 5.44}, "method": "Learned potentials made this structure. NEP89 quenched the two films, and PET-MAD relaxed them, and then, with every mass set to 25 u, melted the middle of the stack at 5000 K, held it at 3200 K for 4.5 ps, cooled it to 1400 K in 9 ps and then to 100 K, and relaxed it. r²SCAN at 500 eV (PAW, Γ point, dipole correction) then relaxed it for up to 12 steps, towards 0.12 eV/Å. Atoms tagged 0 stayed where the potentials put them, and those tagged 2 moved as one body. The undoped stacks' and crystalline oxides' values were calculated beforehand in the DFT code, with the same PAW files. A threshold shift is the vacuum step of a blank, which is the same stack with a layer of HfO₂, less this stack's.", "check_against_measurements": "This method missed its check: for six elements, differences between mean shifts were 0.32 V off, where 0.25 was allowed and predicting no change gives 0.44. That supports a large change's direction, and not its size. The other quantities are unchecked. No measured shift was compared for Ba. Measured with Sc alone, in other stacks: −0.05 V for a whole film of its oxide, with fixed charge taken out (Adachi et al., ECS Transactions 11(4), 157, 2007).", "limits": "There is no silicon channel, gate metal or fixed charge, and the layer was put at the interface by hand. The potentials have no explicit long-range electrostatics. PET-MAD's energies favour large dipoles more than r²SCAN's do, so it probably exaggerates differences between layers. The slab's free faces can set its gap. The melt's height is fixed by an assumed volume for each oxide, which the added thickness mostly repeats.", "note": "This is one small glass. Its step scatters from glass to glass by 0.6 to 1.2 V, depending on the layer, so only the mean of many is a prediction. A state's shares are as the DFT code divides it among the atoms, and another division would give other shares.", "zero_of_the_shifts": "The blank only adds HfO₂ to HfO₂, which should shift nothing, yet its vacuum step lies 0.26 ± 0.05 V from that of the stack with no layer, for an unknown cause. So the zero of these shifts is unsure by about that much, and those from the blank were mostly more negative than the measured ones.", "threshold_shift_of_all_cells_V": {"mean": -0.555, "standard_error": 0.081, "cells": 128, "mean_from_the_stack_with_no_layer": -0.291}, "r2SCAN": {"vacuum_step_hafnia_less_silica_eV": -1.095, "slab_gap_eV": 4.054, "highest_filled_state_shares": {"O": 0.92, "Si": 0.05, "Hf": 0.01, "Sc": 0.01, "Ba": 0.01}, "lowest_empty_state_shares": {"O": 0.26, "Si": 0.01, "Hf": 0.16, "Sc": 0.57, "Ba": 0.0}, "threshold_shift_V": -0.549, "largest_force_left_eV_per_angstrom": 0.074, "dopants": {"Ba": {"effective_coordination_number": 4.82, "oxygen_bond_angstrom": 2.663, "share_of_its_oxygens_on_Si": 0.33, "share_of_its_oxygens_on_Hf": 0.56}, "Sc": {"effective_coordination_number": 4.29, "oxygen_bond_angstrom": 2.054, "share_of_its_oxygens_on_Si": 0.38, "share_of_its_oxygens_on_Hf": 0.67}}, "Si_O_Si_bridges": 42, "oxygens_on_one_Si": 13, "O_O_bonds": 0}, "structure_from_the_learned_potentials": {"cell_angstrom": [10.5, 10.5, 29.0], "elements": "O Si Si O O Si Si O O Si O O Si O O O O O Si O O O O O O O O O Si O O Si O O O Si Si O O O Si O O O Si O O Si O O Si Si Si O Si O O O O Si O O Si Si Si O Si Si O O O O O O Hf O Hf Hf O O O O Hf Hf O Hf O O O O O O Hf Hf O O Hf Hf O O Hf O O Hf Hf O O O O Hf Hf O O Hf O O Hf O O O O O Hf O O Hf O Hf O Hf O O O O Hf O O O Hf O O O O Hf Sc Sc O Sc O Ba O O Ba O O O O Sc Sc Sc O O O", "tags": "0111010000010110100011110101010100000000111101111010001110010101110110011122112221212211122212112211221222211112112111221212121112222212112211211111111111111111111", "positions_angstrom": [[0.079, 10.281, 7.739], [5.086, 2.522, 14.213], [7.259, 5.663, 10.975], [1.012, 3.628, 9.887], [1.404, 2.57, 7.535], [6.704, 3.249, 9.244], [5.028, 10.358, 7.103], [2.867, 2.865, 5.425], [10.083, 4.404, 7.758], [9.795, 4.608, 6.147], [2.537, 8.238, 8.507], [7.573, 2.471, 10.379], [1.362, 2.436, 5.913], [9.187, 9.202, 11.74], [4.526, 0.481, 11.019], [9.0, 10.304, 5.58], [8.13, 7.086, 10.91], [5.268, 10.115, 8.682], [1.043, 3.939, 8.335], [8.203, 4.44, 5.796], [8.574, 9.136, 9.163], [5.82, 6.2, 11.518], [0.488, 2.604, 12.289], [0.68, 9.014, 10.085], [4.459, 1.349, 6.799], [0.34, 3.621, 15.323], [0.972, 0.906, 5.523], [4.524, 8.252, 10.378], [0.024, 10.211, 6.101], [9.858, 5.821, 14.28], [4.045, 9.175, 6.57], [4.497, 2.134, 11.061], [6.815, 3.069, 7.579], [0.403, 8.743, 5.58], [2.076, 5.134, 7.94], [9.358, 0.05, 8.791], [3.682, 5.298, 8.162], [0.218, 3.483, 5.386], [10.279, 6.094, 5.697], [7.656, 1.917, 5.46], [4.427, 6.698, 10.854], [1.572, 7.272, 18.908], [8.05, 4.748, 12.067], [2.994, 2.666, 11.294], [0.621, 7.326, 6.32], [4.032, 5.594, 9.721], [5.302, 2.638, 12.426], [5.216, 9.711, 10.238], [6.674, 9.445, 10.933], [2.228, 7.192, 6.109], [3.284, 0.344, 18.499], [4.264, 2.882, 6.271], [7.805, 0.562, 6.325], [8.265, 0.832, 7.87], [0.081, 10.035, 11.196], [5.174, 2.792, 9.746], [6.987, 4.864, 9.58], [6.435, 10.212, 6.321], [4.238, 3.925, 7.528], [1.692, 6.432, 11.774], [4.31, 6.599, 7.408], [1.29, 6.549, 10.196], [3.308, 7.849, 7.118], [1.529, 3.358, 11.382], [1.136, 7.801, 9.17], [9.891, 0.67, 10.184], [7.058, 3.302, 6.008], [8.083, 8.715, 10.628], [3.279, 6.685, 11.979], [5.545, 3.432, 5.391], [0.199, 7.421, 7.905], [1.057, 10.404, 12.327], [9.542, 8.932, 17.975], [9.929, 5.434, 17.814], [4.147, 3.733, 22.088], [0.265, 3.736, 23.562], [5.556, 1.887, 19.431], [0.397, 8.861, 19.502], [5.563, 5.488, 21.605], [3.033, 5.483, 21.8], [2.707, 0.232, 23.61], [8.872, 8.625, 14.578], [6.811, 1.982, 23.188], [3.036, 7.478, 16.988], [8.284, 5.483, 21.8], [6.812, 8.981, 23.188], [8.783, 2.471, 13.823], [1.441, 4.847, 12.17], [2.304, 5.357, 16.54], [7.956, 7.231, 23.612], [5.516, 3.736, 23.56], [5.56, 1.986, 21.603], [0.628, 5.56, 19.536], [1.562, 8.98, 23.19], [4.997, 3.953, 17.232], [9.73, 3.792, 20.002], [1.562, 5.482, 23.191], [4.148, 7.233, 22.089], [4.094, 0.359, 20.003], [4.686, 6.554, 17.623], [1.562, 1.982, 23.188], [0.266, 0.236, 23.561], [7.429, 2.129, 18.705], [9.399, 3.733, 22.088], [9.398, 7.234, 22.088], [0.265, 7.237, 23.564], [0.311, 1.987, 21.605], [6.622, 0.066, 19.795], [9.651, 0.216, 19.898], [6.557, 4.758, 16.264], [5.302, 5.637, 19.335], [3.034, 8.982, 21.8], [4.229, 7.246, 20.054], [0.394, 5.675, 16.028], [7.957, 0.232, 23.611], [9.655, 7.174, 19.965], [9.561, 1.948, 15.687], [7.373, 6.563, 16.327], [2.706, 7.23, 23.613], [3.033, 1.984, 21.799], [6.681, 7.203, 19.621], [8.283, 8.983, 21.8], [0.85, 2.039, 19.342], [2.708, 3.732, 23.614], [10.063, 2.197, 17.822], [9.397, 0.234, 22.087], [0.397, 0.492, 15.436], [8.162, 0.102, 18.47], [7.135, 5.017, 18.454], [4.147, 0.234, 22.087], [5.515, 0.237, 23.561], [0.313, 5.487, 21.606], [8.284, 1.984, 21.798], [5.515, 7.236, 23.564], [5.473, 8.852, 19.417], [0.312, 8.986, 21.604], [4.703, 1.077, 17.818], [1.677, 3.89, 19.26], [6.812, 5.482, 23.19], [5.562, 8.986, 21.605], [6.933, 8.992, 17.902], [3.617, 2.779, 14.867], [7.958, 3.732, 23.613], [8.626, 3.682, 18.352], [10.03, 9.293, 15.974], [10.151, 3.966, 13.457], [2.431, 1.766, 17.956], [3.201, 3.419, 16.764], [0.881, 7.655, 16.152], [6.26, 9.267, 15.413], [3.686, 9.245, 18.092], [4.68, 3.719, 19.932], [2.639, 0.027, 14.128], [8.189, 3.582, 16.371], [1.687, 10.463, 19.208], [8.416, 0.42, 16.458], [3.696, 8.375, 15.453], [7.463, 2.832, 12.35], [9.46, 7.467, 13.196], [8.026, 7.167, 18.166], [5.521, 1.005, 14.4], [6.104, 3.772, 14.515], [0.832, 7.416, 12.666]]}, "structure_after_r2SCAN": {"cell_angstrom": [10.5, 10.5, 29.0], "elements": "O Si Si O O Si Si O O Si O O Si O O O O O Si O O O O O O O O O Si O O Si O O O Si Si O O O Si O O O Si O O Si O O Si Si Si O Si O O O O Si O O Si Si Si O Si Si O O O O O O Hf O Hf Hf O O O O Hf Hf O Hf O O O O O O Hf Hf O O Hf Hf O O Hf O O Hf Hf O O O O Hf Hf O O Hf O O Hf O O O O O Hf O O Hf O Hf O Hf O O O O Hf O O O Hf O O O O Hf Sc Sc O Sc O Ba O O Ba O O O O Sc Sc Sc O O O", "tags": "0111010000010110100011110101010100000000111101111010001110010101110110011122112221212211122212112211221222211112112111221212121112222212112211211111111111111111111", "positions_angstrom": [[0.079, 10.281, 7.739], [4.923, 2.288, 14.038], [7.134, 5.684, 10.923], [0.877, 3.61, 9.87], [1.404, 2.57, 7.535], [6.698, 3.226, 9.237], [5.028, 10.358, 7.103], [2.867, 2.865, 5.425], [10.083, 4.404, 7.758], [9.795, 4.608, 6.147], [2.537, 8.238, 8.507], [7.569, 2.565, 10.436], [1.362, 2.436, 5.913], [9.132, 9.117, 11.702], [4.402, 0.378, 10.959], [9.0, 10.304, 5.58], [8.014, 7.077, 10.773], [5.268, 10.115, 8.682], [1.043, 3.939, 8.335], [8.203, 4.44, 5.796], [8.54, 9.142, 9.115], [5.724, 6.206, 11.55], [0.676, 2.392, 12.247], [0.649, 8.958, 10.08], [4.459, 1.349, 6.799], [0.278, 3.318, 15.338], [0.972, 0.906, 5.523], [4.472, 8.204, 10.346], [0.024, 10.211, 6.101], [9.809, 5.494, 14.15], [4.045, 9.175, 6.57], [4.454, 2.013, 10.913], [6.815, 3.069, 7.579], [0.403, 8.743, 5.58], [2.076, 5.134, 7.94], [9.358, 0.05, 8.791], [3.682, 5.298, 8.162], [0.218, 3.483, 5.386], [10.279, 6.094, 5.697], [7.656, 1.917, 5.46], [4.335, 6.675, 10.864], [1.213, 7.033, 18.744], [7.935, 4.885, 12.083], [2.994, 2.651, 10.989], [0.621, 7.326, 6.32], [3.997, 5.558, 9.73], [5.183, 2.49, 12.306], [5.164, 9.653, 10.209], [6.623, 9.423, 10.904], [2.228, 7.192, 6.109], [2.848, 0.187, 18.234], [4.264, 2.882, 6.271], [7.805, 0.562, 6.325], [8.265, 0.832, 7.87], [0.03, 9.942, 11.211], [5.205, 2.625, 9.628], [6.849, 4.864, 9.554], [6.435, 10.212, 6.321], [4.238, 3.925, 7.528], [1.61, 6.332, 11.738], [4.31, 6.599, 7.408], [1.29, 6.483, 10.145], [3.308, 7.849, 7.118], [1.548, 3.271, 11.284], [1.139, 7.771, 9.167], [9.88, 0.619, 10.205], [7.058, 3.302, 6.008], [8.036, 8.714, 10.571], [3.179, 6.679, 11.978], [5.545, 3.432, 5.391], [0.199, 7.421, 7.905], [1.017, 10.246, 12.348], [9.207, 8.666, 17.69], [9.63, 5.172, 17.611], [3.742, 3.444, 21.816], [-0.14, 3.446, 23.29], [5.192, 1.611, 19.197], [0.032, 8.62, 19.249], [5.157, 5.198, 21.333], [2.628, 5.193, 21.528], [2.302, -0.058, 23.338], [8.616, 8.217, 14.321], [6.406, 1.693, 22.916], [2.781, 7.324, 16.672], [7.879, 5.194, 21.528], [6.406, 8.692, 22.916], [8.74, 2.352, 13.656], [1.467, 4.728, 12.111], [2.136, 5.199, 16.392], [7.551, 6.942, 23.34], [5.111, 3.446, 23.288], [5.155, 1.696, 21.33], [0.308, 5.323, 19.316], [1.157, 8.691, 22.918], [4.675, 4.07, 17.046], [9.415, 3.474, 19.754], [1.156, 5.192, 22.918], [3.743, 6.944, 21.817], [3.706, 0.11, 19.701], [4.521, 6.701, 17.471], [1.156, 1.693, 22.916], [-0.139, -0.054, 23.289], [7.046, 1.876, 18.432], [8.994, 3.444, 21.816], [8.993, 6.945, 21.816], [-0.14, 6.948, 23.292], [-0.094, 1.697, 21.332], [6.203, -0.242, 19.432], [9.209, -0.098, 19.649], [6.356, 4.562, 16.039], [4.964, 5.372, 19.027], [2.629, 8.692, 21.528], [3.837, 6.937, 19.787], [0.214, 5.442, 15.924], [7.552, -0.058, 23.339], [9.264, 6.912, 19.689], [9.336, 1.666, 15.553], [7.151, 6.321, 16.041], [2.301, 6.94, 23.34], [2.628, 1.695, 21.527], [6.354, 6.942, 19.42], [7.878, 8.694, 21.528], [0.466, 1.816, 19.147], [2.302, 3.443, 23.342], [9.664, 1.873, 17.636], [8.992, -0.056, 21.815], [0.135, 0.208, 15.291], [7.786, -0.17, 18.17], [6.86, 4.81, 18.195], [3.742, -0.056, 21.815], [5.11, -0.052, 23.289], [-0.092, 5.198, 21.334], [7.879, 1.695, 21.526], [5.11, 6.947, 23.291], [5.09, 8.488, 19.064], [-0.093, 8.697, 21.332], [4.217, 1.08, 17.552], [1.345, 3.65, 18.995], [6.407, 5.192, 22.918], [5.157, 8.697, 21.333], [6.612, 8.691, 17.594], [3.496, 2.659, 14.722], [7.552, 3.442, 23.34], [8.285, 3.404, 18.131], [9.741, 8.994, 15.704], [10.287, 3.654, 13.443], [1.938, 1.527, 17.662], [2.948, 3.203, 16.626], [0.654, 7.441, 15.988], [6.063, 8.842, 15.051], [3.216, 9.15, 17.685], [4.316, 3.45, 19.646], [2.51, -0.093, 14.202], [7.964, 3.346, 16.153], [1.284, 10.263, 19.03], [8.1, 0.148, 16.151], [3.481, 8.08, 15.101], [7.32, 2.951, 12.413], [9.219, 7.024, 12.974], [7.731, 6.921, 17.975], [5.26, 0.754, 14.24], [6.036, 3.483, 14.297], [0.62, 7.218, 12.584]]}, "run_times": ["melt and quench of 2 cells with the learned potential PET-MAD, 64 runs (163 atoms): 2,089 to 5,390 s each on 4 vCPUs (AMD EPYC, Intel Xeon).", "r²SCAN relaxation, 128 runs (163 atoms): 116 to 1,160 s each on 16 vCPUs (AMD EPYC, Intel Xeon).", "HSE06 single point, 4 runs (163 atoms): 442 to 1,558 s each on 16 vCPUs (AMD EPYC, Intel Xeon)."]}